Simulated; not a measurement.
{"film": "hydrogenated amorphous silicon carbonitride (SiCN:H) with 39% H", "guest": "Ru", "method": "Plane-wave PAW DFT in our DFT code, at Γ, in fixed periodic cells with one added atom of the guest. Many starts were proposed by a learned potential, and r²SCAN found every structure here, with a cutoff of 330 eV, coarse grids and a held total spin. Energies are single points at those structures, with a free spin and the program's search for lower electronic states, in r²SCAN, r²SCAN+rVV10 and PBEsol at 570 eV, and in HSE06 and DD-PBE0 at 510 eV. (The cutoffs are smooth, and the program's warnings quote their upper ends, 10% higher.) Another method may prefer another site, spin or path than r²SCAN's. DD-PBE0 is PBE0 with 1/ε∞ of exact exchange, here 0.3. A full shell with a wide gap was tested for a magnetic state only in r²SCAN. There is no spin–orbit coupling, and no thermal or zero-point term. A cell's highest filled and lowest empty Kohn–Sham levels are given where they lie at the guest, shifted for its images, which can put them outside the gap.", "cells": "The film is modelled by 5 periodic cells, with no surface, which were chosen from 12 for a low energy and a wide gap. Each was built from chosen groups, with no dangling bond, by Wooten, Winer and Weaire's bond switching on our own rough springs, at a chosen 1.9 g/cm³, so its chemistry is assumed, and a deposited film has more defects. The learned potential PET-MAD-S 1.6 then relaxed each, with or without a brief anneal, and kept whichever of 50 or more local disturbances lowered it, and r²SCAN+rVV10 relaxed it to zero stress. This record uses 4 of them.", "check_against_measurements": "We found no measured energy of solution or charge level to check these against. Ten ions' bonds in silica, two silicate glasses and As₂Se₃ were a mean of 3.7% from those in X-ray absorption, and mostly too long, which missed our mark of 3%. The measured ions have compensating charges nearby, which these lack, and six are in a glass of another composition.", "known_errors": "Cells scatter by a median 0.14 eV, and in 10 trials another seed's first search moved the stablest energy by a mean of 0.15 eV (each about 6% of a typical one), and at worst by 0.65 eV. In cells four times as large, 9 energies at charge +1 moved by a mean of 0.02 eV (about 1%), 16 at +2 by 0.10 eV (2%), and 10 at higher charges by 0.25 eV (5%), and at worst by 0.53 eV. About a tenth of charged sites have a potential that is centred away from the guest, and can be further off. VASP's r²SCAN, at the same structures, differed from 21 energies of solution by a mean of 0.04 eV (1.5%). A search twice as hard found a site over 0.1 eV lower for 16 of 81 charges, and ended that much higher for 3. Real films have rarer and deeper sites, and other defects, than a few small cells do, and their density may differ.", "film_alone": {"atoms_in_a_cell": {"Si": 36, "N": 22, "C": 28, "H": 54}, "density_g_per_cm3": 1.89, "r²SCAN_permittivity_at_Γ_as_a_median_of_three_cells": {"static": 4.92, "optical": 3.31}, "gap_at_Γ_eV": {"r²SCAN": 4.04, "r²SCAN+rVV10": 3.95, "PBEsol": 3.52, "HSE06": 4.76, "DD-PBE0": 5.89}}, "definitions": "An energy of solution is that of moving one atom from its own crystal (hcp Ru, relaxed in each semilocal method on a dense mesh), or from the vacuum, to the lowest site found in a cell. Any electrons go to or from the middle of that method's gap. A real contact sets another Fermi level, and each eV higher adds the charge × 1 eV, so a negative energy needn't mean that the metal dissolves. A charge is the whole cell's, and needn't be the guest's oxidation state. Its images are corrected by Kumagai and Oba's scheme. Charges from −1 to +3 were tried. A learned potential relaxed over 100 starts in a cell, in its voids and its bonds, and at each charge r²SCAN relaxed the lowest few and some others. The guest replaces no atom, so a slow reaction with the film could end lower. A charge has values only if r²SCAN leaves no loose electron, hole or spin in the film in at least half of the cells, though the film's own bonds may take up or give a pair of electrons. A level under 0 or over the gap lies in a band. Two of the film's atoms count as bonded up to 0.33 Å over their covalent radii's sum, unless both are Si, Ge, B or P and they share two or more N, O or C neighbours. A bond is listed as broken or made only if their distance also changes by over 0.5 Å, and a metal's contacts with metals, Si or Ge aren't listed.", "stablest_charge_at_mid-gap": {"r²SCAN": "0", "r²SCAN+rVV10": "0", "PBEsol": "0", "HSE06": "0", "DD-PBE0": "0"}, "its_mean_energy_of_solution_eV": {"from_its_crystal": {"r²SCAN": 2.16, "r²SCAN+rVV10": 2.17, "PBEsol": 2.0}, "from_the_free_atom": {"r²SCAN": -4.12, "r²SCAN+rVV10": -4.5, "PBEsol": -5.77, "HSE06": -3.44, "DD-PBE0": -3.2}}, "references'_moments_μB": {"the_free_atom": 4.0}, "mean_charge_levels_over_the_valence_edge_eV": {"r²SCAN": {"+3/+2": -1.16, "+2/+1": 0.56, "+1/0": 0.93, "0/−1": 2.65}, "r²SCAN+rVV10": {"+3/+2": -1.15, "+2/+1": 0.56, "+1/0": 0.94, "0/−1": 2.67}, "PBEsol": {"+3/+2": -1.24, "+2/+1": 0.56, "+1/0": 0.62, "0/−1": 2.88}, "HSE06": {"+3/+2": -0.84, "+2/+1": 1.15, "+1/0": 1.6, "0/−1": 3.24}, "DD-PBE0": {"+3/+2": -0.32, "+2/+1": 1.74, "+1/0": 2.28, "0/−1": 3.82}}, "methods_agree_on": {"the_stablest_charge": true, "the_sign_from_its_crystal": true, "the_sign_from_the_free_atom": true}, "by_charge": {"−1": {"mean_from_its_crystal_eV": {"r²SCAN": 2.79, "r²SCAN+rVV10": 2.86, "PBEsol": 3.11}, "mean_from_the_free_atom_eV": {"r²SCAN": -3.48, "r²SCAN+rVV10": -3.81, "PBEsol": -4.65, "HSE06": -2.58, "DD-PBE0": -2.33}, "r²SCAN_lowest_sites": {"cell 1": {"from_its_crystal_eV": 2.55, "charge_correction_in_that_eV": 0.34, "film's_bonds_changed": {"broken": {"Si–C": 1, "Si–H": 1}}, "neighbours_Å": "H 1.65, C 2.22, Si 2.28, Si 2.33, Si 2.58", "guest's_Bader_charge_e": -0.67, "cell's_moment_μB": 1.0, "guest's_Hirshfeld_moment_μB": 0.76, "highest_filled_level": {"over_the_film's_valence_edge_eV": 2.27, "share_on_the_guest": 0.49}, "lowest_empty_level": {"over_the_film's_valence_edge_eV": 3.77, "share_on_the_guest": 0.57}, "atoms_within_3.6_Å_of_the_guest_xyz": "H 0.96 0.23 1.32; C -2.04 -0.75 -0.45; Si -0.80 2.14 0.04; Si -0.93 0.54 2.07; Si -1.08 -2.30 -0.42; N 2.49 -0.39 -1.22; H 2.41 -0.76 1.34; H 2.34 0.41 -1.84; C 0.76 -2.85 -0.78; N -1.57 2.12 1.61; Si 1.70 -1.76 -1.93; H 0.36 3.10 0.08; N 0.55 -0.96 -2.95; H 1.38 -3.10 0.09; H 2.71 1.73 1.08; H -0.17 0.71 3.35; Si -3.30 -0.55 0.91; C -2.37 -0.65 2.50; N -1.32 -3.14 1.06"}, "cell 2": {"from_its_crystal_eV": 2.91, "charge_correction_in_that_eV": 0.35, "film's_bonds_changed": {"broken": {"Si–N": 1, "Si–H": 1}}, "neighbours_Å": "H 1.69, N 1.99, Si 2.27, Si 2.30, N 2.49", "guest's_Bader_charge_e": -0.29, "cell's_moment_μB": 1.0, "guest's_Hirshfeld_moment_μB": 0.74, "highest_filled_level": {"over_the_film's_valence_edge_eV": 2.22, "share_on_the_guest": 0.48}, "lowest_empty_level": {"over_the_film's_valence_edge_eV": 3.85, "share_on_the_guest": 0.55}, "atoms_within_3.6_Å_of_the_guest_xyz": "H 0.26 -1.59 -0.50; N 0.40 1.65 1.03; Si -1.33 1.45 -1.14; Si -1.65 -0.92 1.31; N 1.76 1.19 -1.30; H -0.09 2.04 1.83; Si 1.83 2.09 0.28; H 2.58 -1.21 -0.12; H 1.53 -0.72 2.32; H 2.62 0.68 -1.48; H -1.11 -0.30 -2.87; C -1.97 0.21 -2.43; H -2.54 -0.54 -1.88; H 0.01 0.79 3.40; C -2.33 -2.55 0.53; H -2.59 -2.33 -0.51; N -2.69 2.27 -0.33; H -1.45 -3.20 0.50; N -3.14 0.10 1.70"}, "cell 3": {"charge_correction_in_that_eV": 0.35, "film's_bonds_changed": {"broken": {"Si–C": 1, "N–H": 1}}, "neighbours_Å": "H 1.57, H 1.95, N 2.05, C 2.10, Si 2.24", "guest's_Bader_charge_e": -0.01, "cell's_moment_μB": 1.0, "guest's_Hirshfeld_moment_μB": 0.69, "highest_filled_level": {"over_the_film's_valence_edge_eV": 2.14, "share_on_the_guest": 0.65}, "lowest_empty_level": {"over_the_film's_valence_edge_eV": 3.27, "share_on_the_guest": 0.56}, "atoms_within_3.6_Å_of_the_guest_xyz": "H -1.00 -0.38 -1.16; H 0.96 0.67 1.55; N 1.60 -0.92 -0.89; C -1.79 0.04 1.09; Si 0.19 1.62 -1.54; C 1.81 -0.07 1.69; H -2.29 -0.92 0.95; H -2.45 0.79 0.65; H 1.40 -1.00 2.07; H -1.73 0.25 2.17; Si 2.83 -0.43 0.16; H -0.67 2.40 1.84; H -1.03 1.86 -2.36; Si 1.51 -2.48 -1.39; N 1.55 1.34 -2.60; H 2.34 0.40 2.52; N 0.66 3.29 -1.01; H -0.43 -0.09 3.56"}, "cell 4": {"from_its_crystal_eV": 2.29, "charge_correction_in_that_eV": 0.35, "film's_bonds_changed": {"broken": {"Si–C": 2}}, "neighbours_Å": "C 2.20, Si 2.25, C 2.36, Si 2.36", "guest's_Bader_charge_e": -0.41, "cell's_moment_μB": 1.0, "guest's_Hirshfeld_moment_μB": 0.92, "highest_filled_level": {"over_the_film's_valence_edge_eV": 2.31, "share_on_the_guest": 0.72}, "lowest_empty_level": {"over_the_film's_valence_edge_eV": 3.72, "share_on_the_guest": 0.4}, "atoms_within_3.6_Å_of_the_guest_xyz": "C 1.08 -0.67 1.80; Si 2.08 0.37 -0.78; C 0.88 1.21 -1.82; Si -1.30 1.93 0.36; H 0.26 -1.21 2.31; H 0.11 -2.54 -1.14; H -2.89 0.92 -1.30; H -1.59 2.34 1.78; N 2.81 -1.05 -1.55; C -3.13 1.37 -0.33; H 1.79 -2.90 0.48; Si 0.80 3.01 -1.50; Si 2.40 -2.00 1.49; Si 1.83 0.65 2.87; N 1.72 2.23 2.12; C 0.28 -2.74 -2.21"}}}, "0": {"mean_from_its_crystal_eV": {"r²SCAN": 2.16, "r²SCAN+rVV10": 2.17, "PBEsol": 2.0}, "mean_from_the_free_atom_eV": {"r²SCAN": -4.12, "r²SCAN+rVV10": -4.5, "PBEsol": -5.77, "HSE06": -3.44, "DD-PBE0": -3.2}, "r²SCAN_lowest_sites": {"cell 1": {"from_its_crystal_eV": 2.07, "film's_bonds_changed": {"broken": {"Si–C": 1, "Si–H": 1}}, "neighbours_Å": "H 1.60, H 1.83, C 2.19, Si 2.39, N 2.53", "guest's_Bader_charge_e": -0.41, "cell's_moment_μB": 0, "highest_filled_level": {"over_the_film's_valence_edge_eV": 0.52, "share_on_the_guest": 0.53}, "lowest_empty_level": {"over_the_film's_valence_edge_eV": 2.87, "share_on_the_guest": 0.4}, "atoms_within_3.6_Å_of_the_guest_xyz": "H 0.33 -1.09 1.12; H 0.00 1.67 -0.75; C -2.16 0.18 -0.24; Si -0.63 -2.21 -0.11; Si -0.77 0.69 2.15; Si -1.48 1.89 -0.08; N 2.37 -0.31 -0.83; H 2.24 0.45 -1.50; N 0.58 -0.81 -2.60; Si 1.74 -1.72 -1.67; N -1.28 2.28 1.58; H 2.56 -0.29 1.89; C 0.96 -3.03 -0.61; H 0.18 0.81 3.29; N -1.37 -2.87 1.27; H 2.53 1.97 1.22; C -2.34 -0.30 2.70; Si -3.39 -0.09 1.16; Si -0.84 -1.73 -3.05"}, "cell 2": {"from_its_crystal_eV": 2.62, "film's_bonds_changed": {"broken": {"Si–N": 1, "Si–H": 1}}, "neighbours_Å": "H 1.63, N 1.85, Si 2.28, Si 2.32, N 2.51", "guest's_Bader_charge_e": -0.16, "cell's_moment_μB": 0, "highest_filled_level": {"over_the_film's_valence_edge_eV": 0.54, "share_on_the_guest": 0.67}, "lowest_empty_level": {"over_the_film's_valence_edge_eV": 2.35, "share_on_the_guest": 0.46}, "atoms_within_3.6_Å_of_the_guest_xyz": "H 0.47 -1.49 -0.45; N 0.71 1.24 1.18; Si -1.27 1.53 -1.12; Si -1.57 -0.94 1.43; N 1.86 1.12 -1.26; H 0.53 1.27 2.18; Si 2.03 1.95 0.34; C -1.81 0.15 -2.31; H -0.97 -0.36 -2.79; H 2.72 -1.24 0.00; H -2.42 -0.58 -1.77; H 2.66 0.54 -1.47; H 1.72 -0.91 2.47; C -2.19 -2.57 0.61; H -2.47 -2.36 -0.42; N -2.59 2.27 -0.26; N -3.01 0.09 1.80; H -1.32 -3.23 0.58; C -0.19 2.87 -2.06"}, "cell 3": {"from_its_crystal_eV": 1.89, "film's_bonds_changed": {"broken": {"Si–H": 2}, "made": {"Si–N": 1}}, "neighbours_Å": "H 1.58, H 1.64, H 1.70, H 1.85, Si 2.29", "guest's_Bader_charge_e": -0.43, "cell's_moment_μB": 0, "highest_filled_level": {"over_the_film's_valence_edge_eV": 0.87, "share_on_the_guest": 0.57}, "atoms_within_3.6_Å_of_the_guest_xyz": "H 0.94 -0.78 1.00; H 1.46 0.53 -0.52; H -1.31 -0.94 0.53; H -1.23 1.16 -0.75; Si 0.50 1.79 1.33; Si -1.72 0.29 1.55; C -1.57 0.70 -1.74; H 1.77 1.86 -1.03; H -0.27 -2.76 -0.02; H -2.33 -0.06 -1.60; H -1.77 -2.20 -0.76; N 0.58 -1.11 -2.86; H 2.78 -1.42 -0.63; C -0.95 -2.92 -0.86; Si -0.45 0.30 -3.16; C -1.14 1.94 2.33; H 2.19 0.34 2.41; H -2.06 1.60 -2.10; C 2.16 1.43 2.35; H 1.80 -2.15 2.11"}, "cell 4": {"from_its_crystal_eV": 2.06, "film's_bonds_changed": {"broken": {"Si–H": 1}}, "neighbours_Å": "H 1.60, H 1.70, H 1.73, H 2.07, Si 2.32, N 2.35", "guest's_Bader_charge_e": -0.37, "cell's_moment_μB": 0, "highest_filled_level": {"over_the_film's_valence_edge_eV": 0.63, "share_on_the_guest": 0.54}, "lowest_empty_level": {"over_the_film's_valence_edge_eV": 3.43, "share_on_the_guest": 0.27}, "atoms_within_3.6_Å_of_the_guest_xyz": "H -0.02 -0.47 -1.53; H 1.44 -0.90 -0.10; H -1.50 0.85 -0.19; H 0.21 1.97 -0.60; Si -1.82 0.18 1.38; Si -1.49 -1.73 -0.44; N -0.42 1.00 2.09; Si 1.79 -0.99 1.56; C 0.59 2.89 -0.07; H 1.97 1.05 -2.13; H -1.71 1.24 -2.27; C -2.25 -1.63 1.57; Si -0.19 2.75 1.65; H 1.90 -1.26 -2.35; C 0.67 -1.39 2.96"}}}, "+1": {"mean_from_its_crystal_eV": {"r²SCAN": 3.25, "r²SCAN+rVV10": 3.21, "PBEsol": 3.13}, "mean_from_the_free_atom_eV": {"r²SCAN": -3.03, "r²SCAN+rVV10": -3.46, "PBEsol": -4.63, "HSE06": -2.66, "DD-PBE0": -2.53}, "r²SCAN_lowest_sites": {"cell 1": {"from_its_crystal_eV": 3.37, "charge_correction_in_that_eV": 0.26, "film's_bonds_changed": "none", "neighbours_Å": "H 1.70, H 2.13, N 2.24, Si 2.29, C 2.34, C 2.46, N 2.51, Si 2.53", "guest's_Bader_charge_e": 0.19, "cell's_moment_μB": 1.0, "guest's_Hirshfeld_moment_μB": 0.76, "highest_filled_level": {"over_the_film's_valence_edge_eV": 0.49, "share_on_the_guest": 0.54}, "lowest_empty_level": {"over_the_film's_valence_edge_eV": 2.01, "share_on_the_guest": 0.47}, "atoms_within_3.6_Å_of_the_guest_xyz": "H 0.00 1.69 -0.15; H -0.07 0.15 2.13; N 2.14 -0.05 -0.63; Si -1.40 -1.81 0.11; C -2.34 -0.01 0.07; Si -1.60 1.79 0.27; C 0.48 -2.41 -0.17; N 0.30 -0.65 -2.40; Si 1.47 -1.48 -1.42; H 2.17 0.69 -1.34; H 1.06 -2.66 0.72; H 2.10 -0.39 2.03; Si -1.16 0.88 2.94; N -1.50 2.24 1.92; Si -1.16 -1.58 -2.77; H 2.27 2.05 1.66; Si 3.47 0.28 0.49; N -1.78 -2.61 1.55"}, "cell 2": {"from_its_crystal_eV": 3.61, "charge_correction_in_that_eV": 0.24, "film's_bonds_changed": {"broken": {"Si–C": 1}, "made": {"Si–N": 1}}, "neighbours_Å": "H 1.69, H 2.09, Si 2.24, N 2.25, C 2.27, N 2.45", "guest's_Bader_charge_e": 0.05, "cell's_moment_μB": 1.0, "guest's_Hirshfeld_moment_μB": 0.78, "highest_filled_level": {"over_the_film's_valence_edge_eV": 0.12, "share_on_the_guest": 0.68}, "lowest_empty_level": {"over_the_film's_valence_edge_eV": 1.95, "share_on_the_guest": 0.6}, "atoms_within_3.6_Å_of_the_guest_xyz": "H 0.75 1.41 -0.55; H -0.34 -2.06 -0.02; Si -0.89 -0.36 2.03; N 1.83 -0.48 1.22; C -1.78 1.06 -0.94; Si -0.79 2.16 0.03; C -1.18 -1.94 0.72; N -0.68 1.67 1.67; H 2.53 -0.75 0.53; H 2.16 2.15 0.91; Si 2.37 1.10 1.93; Si -2.66 -1.91 -0.35; H 1.18 1.12 -2.88; Si 1.65 -1.78 2.45"}, "cell 3": {"from_its_crystal_eV": 2.98, "charge_correction_in_that_eV": 0.26, "film's_bonds_changed": {"broken": {"Si–H": 2}, "made": {"Si–N": 1}}, "neighbours_Å": "H 1.58, H 1.60, H 1.66, H 1.87, Si 2.35", "guest's_Bader_charge_e": -0.16, "cell's_moment_μB": 1.0, "guest's_Hirshfeld_moment_μB": 0.68, "highest_filled_level": {"over_the_film's_valence_edge_eV": -0.14, "share_on_the_guest": 0.39}, "lowest_empty_level": {"over_the_film's_valence_edge_eV": 1.27, "share_on_the_guest": 0.48}, "atoms_within_3.6_Å_of_the_guest_xyz": "H 0.91 -0.92 0.90; H 1.56 0.32 0.17; H -1.00 -1.01 0.86; H -1.36 1.13 -0.60; Si 0.45 1.76 1.49; C -1.65 0.63 -1.59; Si -1.79 0.20 1.71; H 1.70 1.74 -0.87; H -2.34 -0.20 -1.42; N 0.51 -1.14 -2.62; H -0.35 -2.88 0.16; H -1.86 -2.27 -0.54; Si -0.52 0.24 -3.03; C -1.05 -2.99 -0.68; C -1.21 1.84 2.44; H -2.23 1.48 -1.93; H 2.08 0.26 2.59; H 2.97 -1.44 -0.52; N 1.86 2.58 -1.42; C 2.07 1.35 2.50; Si -0.34 -2.63 -2.35; N 0.56 3.43 0.86"}, "cell 4": {"from_its_crystal_eV": 3.01, "charge_correction_in_that_eV": 0.29, "film's_bonds_changed": "none", "neighbours_Å": "H 1.63, H 1.69, N 2.23, N 2.48, N 2.63", "guest's_Bader_charge_e": 0.2, "cell's_moment_μB": 1.0, "guest's_Hirshfeld_moment_μB": 0.82, "highest_filled_level": {"over_the_film's_valence_edge_eV": -0.23, "share_on_the_guest": 0.52}, "lowest_empty_level": {"over_the_film's_valence_edge_eV": 1.75, "share_on_the_guest": 0.63}, "atoms_within_3.6_Å_of_the_guest_xyz": "H -0.93 1.28 -0.41; H 0.93 1.34 0.45; N -1.57 -1.38 -0.75; Si -2.31 0.13 0.06; H 1.17 0.80 -2.00; N -0.55 -1.66 1.75; Si 1.30 0.88 2.03; N 1.72 -1.96 -0.34; Si -1.40 -2.64 0.51; H 2.52 -1.72 0.23; C 2.14 0.32 -2.19; H 2.92 -0.54 1.04; C 2.40 -0.61 1.99; Si 2.07 -1.52 -1.98; Si -1.12 -1.75 -2.49; Si -1.37 -0.47 2.90; Si 1.15 -2.03 2.31; H 2.87 0.80 -1.54; C -2.76 0.44 1.92; C 0.12 0.59 3.39"}}}, "+2": {"mean_from_its_crystal_eV": {"r²SCAN": 4.7, "r²SCAN+rVV10": 4.63, "PBEsol": 4.34}, "mean_from_the_free_atom_eV": {"r²SCAN": -1.57, "r²SCAN+rVV10": -2.04, "PBEsol": -3.43, "HSE06": -1.43, "DD-PBE0": -1.33}, "r²SCAN_lowest_sites": {"cell 1": {"from_its_crystal_eV": 4.76, "charge_correction_in_that_eV": 1.11, "film's_bonds_changed": "none", "neighbours_Å": "H 1.68, H 1.82, N 2.22, N 2.24, Si 2.31, C 2.32, C 2.42, Si 2.50", "guest's_Bader_charge_e": 0.43, "cell's_moment_μB": 0, "lowest_empty_level": {"over_the_film's_valence_edge_eV": 0.64, "share_on_the_guest": 0.45}, "atoms_within_3.6_Å_of_the_guest_xyz": "H -0.04 1.67 -0.24; H -0.02 0.08 1.82; N 2.16 -0.04 -0.51; N 0.27 -0.57 -2.15; Si -1.41 -1.82 0.18; C -2.32 0.03 0.10; C 0.49 -2.37 -0.06; Si -1.62 1.83 0.29; Si 1.53 -1.50 -1.29; H 2.22 0.68 -1.24; H 1.02 -2.62 0.86; Si -1.05 0.82 2.84; N -1.36 2.24 1.93; Si -1.16 -1.53 -2.65; H 2.38 -0.02 2.43; N -1.74 -2.59 1.64; H 2.23 2.18 1.65; C -1.83 -2.73 -1.38; Si 3.50 0.36 0.60"}, "cell 2": {"from_its_crystal_eV": 5.21, "charge_correction_in_that_eV": 1.06, "film's_bonds_changed": {"broken": {"Si–N": 1, "Si–C": 1}, "made": {"Si–N": 1}}, "neighbours_Å": "H 1.61, N 2.17, C 2.23, N 2.25, H 2.26, Si 2.27", "guest's_Bader_charge_e": 0.29, "cell's_moment_μB": 0, "highest_filled_level": {"over_the_film's_valence_edge_eV": -1.26, "share_on_the_guest": 0.48}, "lowest_empty_level": {"over_the_film's_valence_edge_eV": 0.39, "share_on_the_guest": 0.52}}, "cell 3": {"from_its_crystal_eV": 4.2, "charge_correction_in_that_eV": 1.22, "film's_bonds_changed": {"broken": {"Si–H": 1}, "made": {"Si–N": 1}}, "neighbours_Å": "H 1.56, H 1.63, H 1.95, C 2.23, Si 2.28, C 2.47, N 2.49", "guest's_Bader_charge_e": 0.14, "cell's_moment_μB": 0, "lowest_empty_level": {"over_the_film's_valence_edge_eV": 1.09, "share_on_the_guest": 0.42}, "atoms_within_3.6_Å_of_the_guest_xyz": "H 1.51 0.37 -0.21; H 0.12 1.34 -0.92; H 0.96 -0.83 -1.48; C -0.33 1.12 1.90; Si 1.01 -0.33 2.02; Si -0.84 2.16 0.25; H -0.65 -0.32 -2.30; C 0.12 -2.04 1.38; N -2.28 -0.53 0.86; C 0.17 -1.05 -2.26; Si -1.72 -2.22 0.81; Si -1.97 0.30 2.38; H 3.24 -0.20 0.95; C -2.62 2.14 -0.28; Si -3.38 0.41 -0.15; H -0.90 1.62 -2.88; C 2.87 -0.54 1.92; H 0.38 2.68 -2.23; Si -0.48 -2.81 -2.09; H 1.85 2.77 -1.20"}, "cell 4": {"from_its_crystal_eV": 4.64, "charge_correction_in_that_eV": 1.19, "film's_bonds_changed": "none", "neighbours_Å": "H 1.67, H 1.74, H 1.93, N 2.19, N 2.20, N 2.30", "guest's_Bader_charge_e": 0.67, "cell's_moment_μB": 0, "lowest_empty_level": {"over_the_film's_valence_edge_eV": 0.79, "share_on_the_guest": 0.52}, "atoms_within_3.6_Å_of_the_guest_xyz": "H -1.04 1.30 -0.13; H 0.90 1.35 0.64; H 0.52 1.04 -1.55; N -1.68 -1.19 -0.74; N -0.56 -1.31 1.67; N 1.55 -1.68 -0.25; Si -2.42 0.31 0.08; C 1.51 0.63 -1.96; Si 1.35 1.12 2.16; H 2.38 -1.42 0.26; Si -1.48 -2.44 0.54; Si 1.82 -1.22 -1.92; H 2.30 1.24 -1.52; H 2.93 -0.30 1.11; Si 1.13 -1.77 2.34; C 2.41 -0.38 2.06; Si -1.27 -1.55 -2.51; Si -1.41 -0.20 2.93; H 1.37 0.92 -3.01; C -2.79 0.68 1.93; C 0.09 0.84 3.43; C 0.54 -2.17 -2.78"}}}, "+3": {"mean_from_its_crystal_eV": {"r²SCAN": 7.88, "r²SCAN+rVV10": 7.76, "PBEsol": 7.34}, "mean_from_the_free_atom_eV": {"r²SCAN": 1.61, "r²SCAN+rVV10": 1.08, "PBEsol": -0.43, "HSE06": 1.79, "DD-PBE0": 1.94}, "r²SCAN_lowest_sites": {"cell 1": {"from_its_crystal_eV": 8.09, "charge_correction_in_that_eV": 2.2, "film's_bonds_changed": "none", "neighbours_Å": "H 1.68, H 1.83, N 2.22, N 2.23, Si 2.31, C 2.31, C 2.43, Si 2.49", "guest's_Bader_charge_e": 0.47, "cell's_moment_μB": 1.0, "guest's_Hirshfeld_moment_μB": 0.06, "atoms_within_3.6_Å_of_the_guest_xyz": "H -0.05 1.66 -0.24; H -0.04 0.08 1.83; N 2.16 -0.04 -0.51; N 0.27 -0.57 -2.14; Si -1.42 -1.81 0.19; C -2.31 0.02 0.12; C 0.49 -2.38 -0.05; Si -1.62 1.85 0.31; Si 1.53 -1.49 -1.28; H 2.22 0.68 -1.23; H 1.02 -2.62 0.87; Si -1.05 0.83 2.86; Si -1.16 -1.53 -2.65; N -1.36 2.25 1.95; H 2.21 2.20 1.64; N -1.73 -2.59 1.66; H 2.49 0.08 2.51; C -1.84 -2.73 -1.37; Si 3.49 0.37 0.61"}, "cell 2": {"from_its_crystal_eV": 8.23, "charge_correction_in_that_eV": 2.56, "film's_bonds_changed": {"broken": {"Si–H": 1, "Si–C": 1}, "made": {"Si–N": 1}}, "neighbours_Å": "H 1.57, C 2.10, N 2.15, H 2.15, N 2.16, Si 2.48, N 2.51", "guest's_Bader_charge_e": 0.82, "cell's_moment_μB": 1.0, "guest's_Hirshfeld_moment_μB": 0.77, "highest_filled_level": {"over_the_film's_valence_edge_eV": -1.97, "share_on_the_guest": 0.47}, "lowest_empty_level": {"over_the_film's_valence_edge_eV": -1.15, "share_on_the_guest": 0.6}, "atoms_within_3.6_Å_of_the_guest_xyz": "H 0.95 -0.77 0.98; C -1.19 1.31 1.13; N 0.51 -1.28 -1.65; H 1.90 0.89 -0.50; N -1.63 -1.38 0.25; Si 0.27 0.44 -2.43; N -1.25 1.06 -1.90; Si -0.59 -2.43 -0.80; C 1.75 1.25 -1.56; Si -1.98 1.84 -0.47; H 0.34 -1.79 2.34; Si -0.24 2.23 2.26; H 1.62 2.34 -1.51; Si -1.96 -1.75 1.97; Si -3.29 -0.85 -0.44; H 2.92 -1.97 -0.13; Si -2.90 0.94 1.84; C -0.49 -1.77 3.06; N 0.06 -3.58 0.32"}, "cell 3": {"from_its_crystal_eV": 7.19, "charge_correction_in_that_eV": 2.33, "film's_bonds_changed": {"broken": {"Si–H": 1}, "made": {"Si–N": 1}}, "neighbours_Å": "H 1.56, H 1.63, H 1.95, C 2.23, Si 2.27, C 2.48, N 2.48", "guest's_Bader_charge_e": 0.14, "cell's_moment_μB": 1.0, "guest's_Hirshfeld_moment_μB": 0.01, "atoms_within_3.6_Å_of_the_guest_xyz": "H 1.51 0.36 -0.21; H 0.12 1.34 -0.92; H 0.96 -0.80 -1.49; C -0.34 1.13 1.89; Si 1.02 -0.31 2.01; Si -0.86 2.15 0.24; H -0.66 -0.30 -2.30; C 0.12 -2.05 1.39; N -2.27 -0.52 0.85; C 0.17 -1.03 -2.27; Si -1.72 -2.20 0.81; Si -1.98 0.32 2.38; H 3.26 -0.19 0.94; C -2.64 2.14 -0.28; Si -3.39 0.41 -0.16; H -0.90 1.64 -2.87; C 2.88 -0.52 1.91; H 1.84 2.73 -1.18; Si -0.49 -2.78 -2.10; H 0.36 2.72 -2.22"}, "cell 4": {"from_its_crystal_eV": 8.02, "charge_correction_in_that_eV": 2.61, "film's_bonds_changed": "none", "neighbours_Å": "H 1.72, H 1.74, H 1.95, N 2.14, N 2.16, N 2.22", "guest's_Bader_charge_e": 0.92, "cell's_moment_μB": 1.0, "guest's_Hirshfeld_moment_μB": 0.56, "lowest_empty_level": {"over_the_film's_valence_edge_eV": -1.71, "share_on_the_guest": 0.45}, "atoms_within_3.6_Å_of_the_guest_xyz": "H -1.15 1.26 -0.17; H 0.64 1.48 0.65; H 0.52 1.08 -1.54; N -1.70 -1.06 -0.76; N -0.66 -1.25 1.63; N 1.46 -1.64 -0.33; C 1.51 0.69 -1.96; Si -2.57 0.39 0.04; H 2.30 -1.40 0.20; Si 1.23 1.24 2.16; Si -1.58 -2.37 0.49; Si 1.78 -1.16 -1.99; C 2.25 -0.28 1.95; H 2.81 -0.22 1.02; H 2.30 1.27 -1.49; Si 1.02 -1.72 2.31; Si -1.33 -1.46 -2.58; Si -1.52 -0.12 2.90; H 1.38 1.03 -3.00; C -0.03 0.93 3.40; C -2.89 0.76 1.88; C 0.47 -2.08 -2.83; Si 1.16 -3.36 0.12"}}}}, "doubts": ["Some of these results are doubtful; see the notes after them."], "notes_on_the_results": {"doubts": ["At charge −1, the cells' sites rank quite differently in PBEsol than in r²SCAN, so the mean there is probably too high, and its levels unsure.", "At charge 0 in cell 4, the film ends 0.07 eV lower in r²SCAN once the guest is taken out again, and that gain isn't counted.", "At charge +1 in cell 4, the film ends 0.07 eV lower in r²SCAN once the guest is taken out again, and that gain isn't counted.", "At charge +2 in cell 4, the film ends 0.07 eV lower in r²SCAN once the guest is taken out again, and that gain isn't counted.", "At charge +3 in cell 1, in r²SCAN, r²SCAN+rVV10, PBEsol, HSE06 and DD-PBE0, a hole lies in the film, or in a new bond between its anions.", "At charge +3 in cell 1, the program questions the state or energy in HSE06 and DD-PBE0 (gap_may_close).", "At charge +3 in cell 1, the program questions the state or energy in r²SCAN, r²SCAN+rVV10, PBEsol, HSE06 and DD-PBE0 (unconfirmed_state).", "At charge +3 in cell 3, in r²SCAN, r²SCAN+rVV10, PBEsol, HSE06 and DD-PBE0, a hole lies in the film, or in a new bond between its anions.", "At charge +3 in cell 4, the film ends 0.07 eV lower in r²SCAN once the guest is taken out again, and that gain isn't counted."]}, "run_times": ["the guest's starting places, by geometry alone, 4 runs: 13 to 15 s each on 4 vCPUs (AMD EPYC).", "relaxations with a learned potential, and not DFT, 40 runs (141 atoms): 5 to 43 s each on one shared H100.", "relaxations at each charge, in r²SCAN at the searches' cutoff, in our DFT code, 4 runs (141 atoms): 225 to 325 s each on one H200.", "single points in r²SCAN, then r²SCAN+rVV10, then PBEsol, with the search for lower states, in our DFT code, 24 runs (140 to 141 atoms): 51 to 657 s each on 8 vCPUs (AMD EPYC, Intel Xeon).", "single points in HSE06, then DD-PBE0, with the search for lower states, in our DFT code, 24 runs (140 to 141 atoms): 12 to 53 s each on one H200.", "relaxations of the film with the guest taken out, in r²SCAN at the searches' cutoff, in our DFT code, 4 runs (140 atoms): 300 to 442 s each on 4 vCPUs (AMD EPYC).", "single points in r²SCAN, with the search for lower states, in our DFT code, 3 runs (140 atoms): 105 to 139 s each on 8 vCPUs (AMD EPYC).", "the free atom in r²SCAN, in our DFT code (1 atoms): 29 s on 8 vCPUs (AMD EPYC).", "the free atom in r²SCAN+rVV10, in our DFT code (1 atoms): 34 s on 8 vCPUs (AMD EPYC).", "the free atom in PBEsol, in our DFT code (1 atoms): 9 s on 8 vCPUs (AMD EPYC).", "the free atom in HSE06, in our DFT code (1 atoms): 70 s on 8 vCPUs (AMD EPYC).", "the free atom in DD-PBE0, in our DFT code (1 atoms): 97 s on 8 vCPUs (AMD EPYC).", "the guest's own crystal, relaxed in r²SCAN, in our DFT code (2 atoms): 16 s on 8 vCPUs (AMD EPYC).", "the guest's own crystal, relaxed in r²SCAN+rVV10, in our DFT code (2 atoms): 17 s on 8 vCPUs (AMD EPYC).", "the guest's own crystal, relaxed in PBEsol, in our DFT code (2 atoms): 9 s on 8 vCPUs (AMD EPYC)."]}